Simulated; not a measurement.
{"formula": "Cu5Au4Zn2", "space_group": "P2/m", "property": "electric field gradients and quadrupole couplings", "method": {"name": "r²SCAN", "program": "dft", "known_error": "These runs use's own PAW data, which differ from the ground state's."}, "notes": ["The gradients are for atoms at rest. Vzz is the tensor's principal value of largest size. A coupling is the size of eQVzz/h, for the isotope's tabulated quadrupole moment Q (Stone, IAEA, INDC(NDS)-0833, 2021). A site's number counts its element's sites in the structure's order.", "Spin–orbit coupling is left out, which can move the gradients at and beside Au. In our tests it moved some heavy elements' by next to nothing, and Bi's in Bi₂Se₃ by over half."], "caution": "Some of these results are doubtful; see the notes after them.", "values": {"sites": {"Cu1": {"Vzz_1e21_V_per_m2": -3.41, "asymmetry": 0.25, "isotope": "63Cu", "quadrupole_coupling_size_MHz": 18.1, "highest_NQR_line_MHz": 9.16}, "Cu2": {"Vzz_1e21_V_per_m2": -2.01, "asymmetry": 0.18, "isotope": "63Cu", "quadrupole_coupling_size_MHz": 10.7, "highest_NQR_line_MHz": 5.38}, "Cu3": {"Vzz_1e21_V_per_m2": -2.21, "asymmetry": 0.21, "isotope": "63Cu", "quadrupole_coupling_size_MHz": 11.8, "highest_NQR_line_MHz": 5.93}, "Au1": {"Vzz_1e21_V_per_m2": -13.5, "asymmetry": 0.6, "Vzz_axis": "along b (towards a neighbouring Au)", "isotope": "197Au", "quadrupole_coupling_size_MHz": 178, "highest_NQR_line_MHz": 94.4}, "Au2": {"Vzz_1e21_V_per_m2": -13.6, "asymmetry": 0.52, "Vzz_axis": "along b (towards a neighbouring Au)", "isotope": "197Au", "quadrupole_coupling_size_MHz": 179, "highest_NQR_line_MHz": 93.6}, "Zn": {"Vzz_1e21_V_per_m2": 3.31, "asymmetry": 0.16, "isotope": "67Zn", "quadrupole_coupling_size_MHz": 9.76, "highest_NQR_line_MHz": 2.91}}}, "structure": {"cell": {"a": 6.593, "b": 2.78, "c": 8.643, "beta": 93.88}, "sites": [["Cu", "1a", 0, 0, 0], ["Cu", "2m", 0.0613, 0, 0.2895], ["Cu", "2m", 0.2988, 0, 0.8362], ["Au", "2n", 0.2158, 0.5, 0.564], ["Au", "2n", 0.3227, 0.5, 0.1036], ["Zn", "2m", 0.4341, 0, 0.3576]], "relaxed_in": "r²SCAN", "starting_structure": "a calculated one from the Alexandria database"}, "ground_state": {"method": "r²SCAN", "program": "dft", "energy_above_hull_meV_per_atom": 81, "magnetic_order": "none"}, "notes_on_the_results": {"notes": ["At Au1, a coarser mesh of k-points changes the gradient by 5%.", "By Löwdin's projections in the DFT code, Au1's d orbitals hold 9.75 electrons, and dxy + dx²−y² − (dxz + dyz)/2 − dz² is +0.02, with z along the axis of Vzz; Au2's d orbitals hold 9.75 electrons, and dxy + dx²−y² − (dxz + dyz)/2 − dz² is +0.02, with z along the axis of Vzz. These counts move charge from anions to cations, so they compare only between sites with like neighbours, and to about 0.03 electron. A positive imbalance makes Vzz more positive, but uneven p orbitals, which aren't counted, often outweigh it.", "The gradient at Au1 and Au2 is less sure than the known error says. Those of linear gold(I) were 11 to 38% too small, and those of square-planar gold(III) up to 1.9 mm/s off, most of all where the measured one is near zero.", "At Cu1, Cu2, Cu3 and Zn, a coarser mesh of k-points may change the gradient by up to a quarter, or by 0.04 × 10²¹ V/m² where it is small."]}, "run_times": {"this_property": ["r²SCAN single point with electric field gradients (11 atoms, 1,152 k-points): 36 s on 16 vCPUs (Intel Xeon).", "r²SCAN single point with electric field gradients on a coarser k-mesh as a check (11 atoms, 540 k-points): 2.0 min on 4 vCPUs (Intel Xeon).", "r²SCAN single point (11 atoms, 540 k-points): 24 s on 16 vCPUs (AMD EPYC).", "Together these used 24 vCPU-minutes."]}}